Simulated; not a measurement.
{"formula": "KF", "space_group": "Fm-3m", "property": "sound speeds, the Debye temperature, and rough estimates of the thermal conductivity", "method": {"name": "Christoffel's equation for sound, starting from the crystal as relaxed in r²SCAN+D3", "program": "dft", "run_in": "r²SCAN+D3", "by_quantity": ["Debye temperature, longitudinal speed of sound, transverse speed of sound: r²SCAN+D3, from the elastic constants"], "in_general": "The elastic constants, from strained cells in the ground state's own method, give the speeds and the Debye temperature. Cahill's model gives the conductivity of a glass, and Slack's formula a rough one for the crystal, with no scattering calculated and the anharmonicity guessed from Poisson's ratio. In our test on 51 measured crystals, with r²SCAN's elastic constants, Slack's was typically off by a factor of 2.6, either way. The ground state's own program gives the stresses. Our own scripts fit the elastic constants to them, and apply the published formulas."}, "values": {"longitudinal_sound_speed_of_a_polycrystal_in_km/s": 4.89, "shear_sound_speed_of_a_polycrystal_in_km/s": 2.68, "Debye_mean_of_the_sound_speeds_in_km/s": 2.9, "highest_sound_speed_in_any_direction_in_km/s": 5.68, "lowest_sound_speed_in_any_direction_in_km/s": 2.14, "acoustic_impedance_of_a_polycrystal_in_MRayl": 12.8, "Debye_temperature_from_the_elastic_constants_in_K": 326, "least_lattice_thermal_conductivity_at_300_K_by_Cahill's_model_in_W/(m_K)": 0.75, "lattice_thermal_conductivity_at_300_K_by_Slack's_formula_in_W/(m_K)": 6.1}, "structure": {"cell": {"a": 5.284}, "sites": [["K", "4a", 0, 0, 0], ["F", "4b", 0.5, 0.5, 0.5]], "relaxed_in": "r²SCAN+D3", "starting_structure": "a measured one from the Crystallography Open Database"}, "notes_on_the_results": {"notes": ["Sound, from the elastic constants by the DFT code's r²SCAN+D3: in a polycrystal 4.89 km/s lengthwise and 2.68 in shear, from a bulk modulus of 37.5 GPa, a shear modulus of 18.7 GPa and a density of 2.62 g/cm³. Its acoustic impedance is 12.8 MRayl.", "The three waves' speeds in km/s are 5.68, 2.14 and 2.14 along a. Over all directions they range from 2.14 to 5.68.", "Debye temperature: 326 K, from a mean speed of 2.90 km/s, which is over the single crystal's directions and weights the slowest waves most.", "Cahill's model gives 0.75 W/(m K) at 300 K for the conductivity that its lattice would have as a glass, which is roughly the least that it could have.", "Slack's formula gives 6.1 W/(m K) at 300 K, for 2 atoms in the primitive cell and a Grüneisen parameter of 1.69, which is only guessed from Poisson's ratio, 0.29. No scattering of phonons was calculated."]}, "run_times": {"this_calculation": ["r²SCAN+D3 relaxation in a fixed cell for the elastic constants, 2 runs (2 atoms, 8×8×8 k-mesh, 1 step): 2 s each on 4 vCPUs (Intel Xeon)."]}}